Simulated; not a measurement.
{"formula": "CuGaI4", "space_group": "I-4", "property": "electric field gradients and quadrupole couplings", "method": {"name": "r²SCAN+rVV10", "program": "dft", "known_error": "In our tests on 74 crystals, 83 quadrupole couplings of various elements lay typically 10% from the measured ones, and within 25% four times in five, though small ones can be far off."}, "notes": ["The gradients are for atoms at rest. Vzz is the tensor's principal value of largest size. A coupling is the size of eQVzz/h, for the isotope's tabulated quadrupole moment Q (Stone, IAEA, INDC(NDS)-0833, 2021).", "Spin–orbit coupling is left out, which can move the gradients at and beside I. In our tests it moved some heavy elements' by next to nothing, and Bi's in Bi₂Se₃ by over half.", "The remaining notes are on the crystal's structure and ground state.", "r²SCAN+rVV10 puts Cu's and Ag's filled d levels too high, so such a compound's gap is typically 1 to 2 eV too narrow, and can close.", "With spin–orbit coupling a gap in r²SCAN+rVV10 is usually too narrow, so it needn't be nearer the real one than the gap without."], "structure": {"cell": {"a": 6.07, "c": 11.472}, "sites": [["Cu", "2a", 0, 0, 0], ["Ga", "2c", 0, 0.5, 0.25], ["I", "8g", 0.2439, 0.2492, 0.3772]], "relaxed_in": "r²SCAN+rVV10", "starting_structure": "a measured one from the Crystallography Open Database"}, "values": {"sites": {"Cu": {"Vzz_1e21_V_per_m2": -0.55, "asymmetry": 0.0, "Vzz_axis": "along c", "isotope": "63Cu", "quadrupole_coupling_size_MHz": 2.91, "highest_NQR_line_MHz": 1.46}, "Ga": {"Vzz_1e21_V_per_m2": 0.26, "asymmetry": 0.0, "isotope": "69Ga", "quadrupole_coupling_size_MHz": 1.08, "highest_NQR_line_MHz": 0.542}, "I": {"Vzz_1e21_V_per_m2": 53.4, "asymmetry": 0.61, "isotope": "127I", "quadrupole_coupling_size_MHz": 888, "highest_NQR_line_MHz": 250}}}, "ground_state": {"method": "r²SCAN+rVV10", "program": "dft", "energy_above_hull_meV_per_atom": 0, "magnetic_order": "none"}, "notes_on_the_results": {"notes": ["By Löwdin's projections, Cu's d orbitals hold 9.89 electrons, and dxy + dx²−y² − (dxz + dyz)/2 − dz² is −0.02, with z along the axis of Vzz. These counts move charge from anions to cations, so they compare only between sites with like neighbours, and to about 0.03 electron. A positive imbalance makes Vzz more positive, but uneven p orbitals, which aren't counted, often outweigh it."]}, "run_times": {"this_property": ["r²SCAN+rVV10 single point with electric field gradients (6 atoms, 200 k-points): 26 s on 4 vCPUs (AMD EPYC).", "r²SCAN+rVV10 single point (6 atoms, 200 k-points): 35 s on 4 vCPUs (AMD EPYC).", "Together these used 4.1 vCPU-minutes."]}}